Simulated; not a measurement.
{"formula": "La2O2Te", "space_group": "P6_3/mmc", "property": "Bader charges", "method": {"name": "r²SCAN, with Bader's analysis of the density", "program": "our DFT code", "known_error": "In our tests on over 100 crystals, our DFT code's and VASP's mean charges of an element differed by 0.01 e in the median, and by about 0.3 e at most, in perchlorates, where our DFT code's match a calculation with all the electrons."}, "notes": ["A Bader charge is not an oxidation state: in a salt it's usually smaller, and in an alloy it also counts how the atoms share the space.", "Our own script averages the atoms' charges, and gives any maximum of the density on a bond between two like atoms of a non-metal or metalloid to those atoms.", "The values leave out spin–orbit coupling.", "The remaining notes are on the crystal's structure and ground state.", "The gap in r²SCAN is typically 20 to 30% too narrow, by our tests.", "With spin–orbit coupling a gap in r²SCAN is usually too narrow, so it needn't be nearer the real one than the gap without."], "structure": {"cell": {"a": 4.151, "c": 15.225}, "sites": [["La", "4f", "1/3", "2/3", 0.0985], ["O", "4f", "1/3", "2/3", 0.5585], ["Te", "2b", 0, 0, 0.25]], "relaxed_in": "r²SCAN", "starting_structure": "a guess, made by putting other elements into another crystal's structure, and relaxing or resizing it with learned potentials"}, "values": {"mean_charges_e": {"La": 1.99, "O": -1.38, "Te": -1.22}, "mean_basin_volumes_Å3": {"La": 20.5, "O": 16.1, "Te": 40.4}}, "ground_state": {"method": "r²SCAN", "program": "our DFT code", "energy_above_hull_meV_per_atom": 115, "magnetic_order": "none"}, "notes_on_the_results": {"notes": ["The remaining notes are on the crystal's structure and ground state.", "The crystal lies 115 meV per atom above another structure of this formula, a measured one (COD 1522145) in space group I4/mmm."]}, "run_times": {"this_property": ["Our DFT code, r²SCAN single point with Bader charges (10 atoms, 243 k-points): 14 s on 4 vCPUs (Intel Xeon)."]}}